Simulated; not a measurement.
{"formula": "Cs2CaThS4", "space_group": "P2/m", "property": "Bader charges", "method": {"name": "r²SCAN+rVV10, with Bader's analysis of the density", "program": "our DFT code", "known_error": "In our tests on over 100 crystals, our DFT code's and VASP's mean charges of an element differed by 0.01 e in the median, and by about 0.3 e at most, in perchlorates, where our DFT code's match a calculation with all the electrons."}, "notes": ["A Bader charge is not an oxidation state: in a salt it's usually smaller, and in an alloy it also counts how the atoms share the space.", "Our own script averages the atoms' charges, and gives any maximum of the density on a bond between two like atoms of a non-metal or metalloid to those atoms.", "The values leave out spin–orbit coupling.", "The remaining notes are on the crystal's structure and ground state.", "The gap in r²SCAN+rVV10 is typically 20 to 30% too narrow, by our tests."], "structure": {"cell": {"a": 7.199, "b": 4.229, "c": 8.391, "beta": 106.92}, "sites": [["Cs", "1a", 0, 0, 0], ["Cs", "1e", 0.5, 0.5, 0], ["Ca", "1f", 0, 0.5, 0.5], ["Th", "1g", 0.5, 0, 0.5], ["S", "2m", 0.2393, 0, 0.6848], ["S", "2n", 0.2784, 0.5, 0.313]], "relaxed_in": "r²SCAN+rVV10", "starting_structure": "a calculated one from the Alexandria database"}, "values": {"mean_charges_e": {"Cs": 0.79, "Ca": 1.53, "Th": 2.37, "S": -1.37}, "mean_basin_volumes_Å3": {"Cs": 36.5, "Ca": 13.8, "Th": 21.2, "S": 34.1}}, "ground_state": {"method": "r²SCAN+rVV10", "program": "our DFT code", "energy_above_hull_meV_per_atom": 0, "magnetic_order": "none"}, "run_times": {"this_property": ["Our DFT code, r²SCAN+rVV10 single point with Bader charges (8 atoms, 168 k-points): 29 s on 4 vCPUs (Intel Xeon)."]}}